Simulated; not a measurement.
{"formula": "Ca2NiIr4Ge3", "space_group": "P-4m2", "property": "relaxed structure and formation energy", "method": {"name": "r²SCAN", "program": "our DFT code", "known_error": "On magnetic metals in our tests, it missed measured formation enthalpies by 0.08 eV per atom and volumes by 2% on average. Its competing phases and elements may have used any of our builds. Put on one zero, their energies agreed within 0.13 meV per atom in nine of ten, but about one magnetic run in fifty ended in another state."}, "notes": ["A learned potential took the relaxation's first steps, and DFT finished it. No distortion of lower symmetry was looked for, except any that an order of spins or orbitals brings, so the crystal may be unstable against one.", "The values with spin–orbit coupling rest on a further run, with no atom moved and the spins started along c. All the others leave it out. In our tests on six compounds, our DFT code and VASP differed by 0.01 eV per atom on average in the coupling's effect on the formation energy.", "The hull is built from a list of measured and predicted phases of these elements, in the same method. Most of those were relaxed by a learned potential and then loosely by DFT, which in a few left the potential's cell as it was.", "In our tests the cohesive energies of 22 transition metals missed by 0.4 eV per atom on average, and a compound carries its elements' errors in proportion.", "The states at the Fermi level are averaged over about 0.1 eV.", "A label such as Ir1 counts that element's sites, in the structure's order.", "The formation energy is relative to fcc Ca, ferromagnetic fcc Ni, fcc Ir and diamond Ge.", "Our list of phases has no other structure of this formula, so none was compared."], "caution": "Some of these results are doubtful; see the notes after them.", "values": {"formation_energy_eV_per_atom": -0.596, "energy_above_hull_meV_per_atom": 37, "cohesive_energy_eV_per_atom": 5.49, "band_gap_eV": 0.0, "states_at_fermi_level_per_eV_per_atom": 0.4, "unenhanced_sommerfeld_coefficient_mJ_per_K2_per_mol_of_atoms": 0.95, "density_g_per_cm3": 10.7, "volume_Å3_per_atom": 17.46, "magnetic_order": "ferromagnetic", "kind_of_order_is_decided_in_this_method": false, "net_moment_μB_per_formula_unit": 0.3, "formation_energy_with_spin_orbit_eV_per_atom": -0.578, "band_gap_with_spin_orbit_eV": 0.0, "dimensions_of_bonding": 3, "is_polar": false, "nearest_neighbours_Å": {"Ir–Ge": 2.43, "Ni–Ir": 2.45, "Ca–Ir": 3.17}, "neighbours": {"Ca": "8 Ir (4 at 3.17 and 4 at 3.30 Å), 6 Ge (4 at 3.18 and 2 at 3.25 Å) and 2 Ni at 3.25 Å [1 more Ge at 3.90 Å]", "Ni": "4 Ir at 2.45 Å, 4 Ge at 2.93 Å and 4 Ca at 3.25 Å [distorted cuboctahedron]", "Ir1 and Ir2": "4 Ge at 2.47 Å, 4 Ir at 2.93 Å and 4 Ca at 3.30 Å", "Ir3": "3 Ge (1 at 2.43 and 2 at 2.45 Å), 2 Ni at 2.45 Å and 4 Ca at 3.17 Å", "Ge1": "4 Ir at 2.45 Å, 4 Ni at 2.93 Å and 4 Ca at 3.25 Å [distorted cuboctahedron]", "Ge2": "5 Ir (1 at 2.43 and 4 at 2.47 Å) and 4 Ca at 3.18 Å"}, "shortest_distances_of_other_pairs_Å": {"Ge–Ge": 3.97}, "lowest_mixture_of_other_formulas": [{"formula": "CaIr2Ge2", "space_group": "I4/mmm", "share_of_atoms": 0.75, "formation_energy_eV_per_atom": -0.736, "structure_is_from": "the Materials Project"}, {"formula": "CaIr2", "space_group": "P6_3/mmc", "share_of_atoms": 0.15, "formation_energy_eV_per_atom": -0.545, "structure_is_by_analogy": true}, {"formula": "Ni", "share_of_atoms": 0.1}], "energy_above_that_mixture_meV_per_atom": 37}, "structure": {"cell": {"a": 4.148, "c": 10.151}, "sites": [["Ca", "2g", 0, 0.5, 0.2471], ["Ni", "1a", 0, 0, 0], ["Ir", "1c", 0.5, 0.5, 0.5], ["Ir", "1d", 0, 0, 0.5], ["Ir", "2g", 0, 0.5, 0.8708], ["Ge", "1b", 0.5, 0.5, 0], ["Ge", "2g", 0, 0.5, 0.6317]], "relaxed_in": "r²SCAN", "before_relaxation": {"source": "a calculated one from the Alexandria database", "space_group": "P-4m2", "cell": {"a": 4.167, "c": 10.329}, "sites": [["Ca", "2g", 0, 0.5, 0.2464], ["Ni", "1a", 0, 0, 0], ["Ir", "1c", 0.5, 0.5, 0.5], ["Ir", "1d", 0, 0, 0.5], ["Ir", "2g", 0, 0.5, 0.8688], ["Ge", "1b", 0.5, 0.5, 0], ["Ge", "2g", 0, 0.5, 0.632]]}}, "notes_on_the_results": {"notes": ["The magnetic order is undecided, since the lowest states are too close to rank with confidence. DFT often gives a metal weak moments that the real one lacks, so this one's may not be real.", "Its states at the Fermi level have no value with spin–orbit coupling, since the ground state and the further runs with it and without it don't all have the same net moment, which may or may not be the coupling's doing."]}, "run_times": {"relaxation_and_ground_state": ["The learned potential PET-OMat, first guess at the structure, which DFT may not use (10 atoms): 12 s on 4 vCPUs (Intel Xeon).", "Our DFT code, r²SCAN single point, 9 runs: from 14 s (10 atoms, 196 k-points, light settings) to 2.1 min (20 atoms, 98 k-points, spin-polarised, light settings) on 4 vCPUs (AMD EPYC), summing to 7.2 min.", "Our DFT code, r²SCAN single point, 5 runs (spin-polarised): from 22 s (10 atoms, 576 k-points) to 2.2 min (20 atoms, 288 k-points) on 16 vCPUs (AMD EPYC), summing to 4.7 min.", "Our DFT code, r²SCAN relaxation (10 atoms, 256 k-points, spin-polarised, 5 steps): 25 s on 16 vCPUs (AMD EPYC).", "Our DFT code, r²SCAN single point (20 atoms, 108 k-points, spin-polarised, light settings): 48 s on 16 vCPUs (AMD EPYC).", "Our DFT code, r²SCAN single point with band energies (10 atoms, 576 k-points, bands at 126 k-points, spin-polarised): 37 s on 16 vCPUs (AMD EPYC).", "Our DFT code, r²SCAN single point with density of states (10 atoms, 147 k-points, 1,176-point k-mesh for the density of states, spin-polarised): 23 s on 16 vCPUs (AMD EPYC).", "Our DFT code, r²SCAN+SOC single point with density of states (10 atoms, 147 k-points, 1,176-point k-mesh for the density of states): 51 s on 16 vCPUs (AMD EPYC).", "Together these used 2.6 vCPU-hours."]}}